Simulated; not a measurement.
{"formula": "NbFe2Pt8", "space_group": "C2/m", "property": "plasma frequency and Fermi velocity", "method": {"name": "r²SCAN", "program": "The DFT code and BoltzTraP2 26.3.1", "known_error": "In our tests on 28 metals, its plasma frequencies missed the measured ones by 13% in the median and were mostly too high, most of all in the magnets Fe and FeSn, at 1.7 and 2.6 times the measured."}, "notes": ["BoltzTraP2 interpolated the bands from 2740 irreducible k-points. The sums over the Fermi surface are at 300 K, without spin–orbit coupling. The plasma frequency is Drude's, unscreened. All electrons are taken to have one mean free path λ, which isn't calculated. Correlations that make electrons heavier are left out.", "These are the figures of the magnetic order that is given, and can change much with that order.", "The remaining notes are on the crystal's structure and ground state.", "r²SCAN puts the magnetic metals Cr, Fe and Co too low in energy beside many of their compounds, so one that has been made can seem unstable, most of all where that element is among its competing phases.", "r²SCAN can give a metal moments that are too large, or that the real one lacks, and can choose the wrong order."], "values": {"plasma_frequency_eV": 2.84, "rms_fermi_velocity_1e5_m_per_s": 2.66, "resistivity_times_mean_free_path_1e-16_ohm_m2": 18.3, "lowest_plasma_frequency_eV": 2.64, "highest_plasma_frequency_eV": 2.97, "resistivity_times_mean_free_path_along_best_axis_1e-16_ohm_m2": 15.4, "resistivity_times_mean_free_path_along_worst_axis_1e-16_ohm_m2": 22.3, "spin_polarisation_of_current_percent": 13}, "structure": {"cell": {"a": 14.041, "b": 3.94, "c": 6.269, "beta": 107.43}, "sites": [["Nb", "2a", 0, 0, 0], ["Fe", "4i", 0.2792, 0, 0.3551], ["Pt", "4i", 0.104, 0, 0.4532], ["Pt", "4i", 0.1819, 0, 0.9182], ["Pt", "4i", 0.36, 0, 0.8111], ["Pt", "4i", 0.4561, 0, 0.2736]], "relaxed_in": "r²SCAN", "starting_structure": "a calculated one from the Alexandria database"}, "ground_state": {"method": "r²SCAN", "program": "dft", "energy_above_hull_meV_per_atom": 37, "magnetic_order": "ferromagnetic"}, "notes_on_the_results": {"notes": ["The plasma frequency is 2.97 eV along b, 2.91 at 5° from c and 2.64 at 5° from the normal to the bc plane, with a root mean square of 2.84.", "The resistivity times λ is 15.4 × 10⁻¹⁶ Ω m² along b, 18.5 at 22° from c and 22.3 at 13° from [101], with a harmonic mean of 18.3.", "The mean plasma frequency is 2.13 eV for the majority spin and 1.88 eV for the minority spin, which add in squares. In these sums the two spins have 0.33 and 0.32 states per eV and atom, with root-mean-square velocities of 2.81 and 2.50 × 10⁵ m/s. With one relaxation time, the current's spin polarisation is 13%, in favour of the majority spin."]}, "run_times": {"this_property": ["r²SCAN single point with band energies, 15 runs (11 atoms, 640 k-points, spin-polarised): from 28 s to 2.2 min (both of those: bands at 391 k-points) on 16 vCPUs, summing to 14 min.", "BoltzTraP2, band interpolation and Boltzmann transport, 4 runs (11 atoms): from 4 s (15 bands, 128 irreducible k-points) to 57 s (16 bands, 2,740 irreducible k-points) on 4 vCPUs (AMD EPYC), summing to 75 s.", "Together these used 3.8 vCPU-hours."]}}